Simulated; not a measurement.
{"formula": "Ti8Sb", "space_group": "I4/mmm", "property": "Bader charges", "method": {"name": "r²SCAN, with Bader's analysis of an all-electron density by linearised augmented plane waves (LAPW), on the structure that was relaxed by PAW", "program": "The DFT code, after a first analysis in the DFT code", "known_error": "LAPW is used since a first analysis by PAW showed a very flat density between the atoms. There a small change of the density can create, remove or multiply the electrons outside the atoms, and the DFT code warns that even a small error or strain can change an atom's charge by over 1 e. We give no figure for LAPW's own error, and these values are for one functional, one volume and one k-mesh, and for its default basis. A larger basis can still change or remove a faint maximum."}, "notes": ["Sites are numbered by element in the order of the structure's list, and are given only where an element's atoms differ by 0.05 e or more.", "A Bader charge is not an oxidation state: in a salt it's usually smaller, and in an alloy it also counts how the atoms share the space.", "Our own script averages the atoms' charges, and gives any maximum of the density on a bond between two like atoms of a non-metal or metalloid to those atoms.", "Electrons between the atoms, as in an electride, count as an atom's unless the density has a maximum there.", "The values leave out spin–orbit coupling."], "structure": {"cell": {"a": 9.046, "c": 3.874}, "sites": [["Ti", "8h", 0.3277, 0.3277, 0], ["Ti", "8i", 0.3385, 0, 0], ["Sb", "2a", 0, 0, 0]], "relaxed_in": "r²SCAN", "starting_structure": "a calculated one from the Alexandria database"}, "values": {"mean_charges_e": {"Ti": 0.24, "Sb": -1.69}, "charges_of_unlike_sites_e": {"Ti1": 0.07, "Ti2": 0.4}, "mean_basin_volumes_Å3": {"Ti": 16.0, "Sb": 29.2}, "electrons_outside_the_atoms_per_formula_unit": 0.2}, "ground_state": {"method": "r²SCAN", "program": "dft", "energy_above_hull_meV_per_atom": 45, "magnetic_order": "none", "kind_of_order_is_decided_in_this_method": false}, "notes_on_the_results": {"notes": ["The density has maxima away from the nuclei, whose 0.20 electrons per formula unit belong to no atom.", "Those maxima are faint: on the way to a nearby nucleus the density falls by at most 0.33%. The charges of a formula unit's atoms add up to the electrons outside the atoms, and so depend on them too.", "No other run in this record confirms LAPW's figures."]}, "run_times": {"this_property": ["r²SCAN single point with Bader charges (9 atoms, 648 k-points): 56 s on 4 vCPUs (AMD EPYC).", "r²SCAN all-electron LAPW single point with Bader charges (9 atoms, 648 k-points): 2.1 min on 4 vCPUs (Intel Xeon).", "Together these used 12 vCPU-minutes."]}}